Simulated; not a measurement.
{"formula": "Cs2Na2ThO4", "space_group": "C2/m", "property": "band gap", "method": {"name": "HSE06, without phonons or spin–orbit coupling, but for the values that name the coupling", "program": "dft", "known_error": "In our tests on 150 semiconductors to which it gave 1 to 4 eV, HSE06 missed the measured gap by 0.3 eV on average, and was up to about 1 eV too narrow in ionic ones."}, "notes": ["The change that spin–orbit coupling makes to the gap is from HSE06 made self-consistent with it.", "In our tests on 16 gaps under 4 eV, HSE06 with the coupling was 0.2 eV narrower than measured on average, and it can be 1 eV narrower in an ionic crystal.", "Coordinates of k are in the reciprocal axes of the conventional cell."], "values": {"band_gap_eV": 3.62, "gap_type": "indirect", "valence_top_at": "zone-boundary point k = (1, 0, −0.5)", "conduction_bottom_at": "Γ", "least_direct_gap_eV": 3.67, "least_direct_gap_at": "Γ", "band_gap_with_spin_orbit_eV": 3.46, "least_direct_gap_with_spin_orbit_eV": 3.54}, "structure": {"cell": {"a": 13.729, "b": 3.803, "c": 9.569, "beta": 131.4}, "sites": [["Cs", "4i", 0.1627, 0, 0.7604], ["Na", "4i", 0.3474, 0, 0.6216], ["Th", "2a", 0, 0, 0], ["O", "4i", 0.199, 0, 0.2953], ["O", "4i", 0.4409, 0, 0.0847]], "relaxed_in": "r²SCAN", "starting_structure": "a calculated one from the Alexandria database"}, "ground_state": {"method": "r²SCAN", "program": "dft", "energy_above_hull_meV_per_atom": 0, "band_gap_eV": 2.78, "band_gap_with_spin_orbit_eV": 2.64, "magnetic_order": "none"}, "run_times": {"this_property": ["HSE06 single point with band energies (9 atoms, 60 k-points, bands at 4 k-points): 12 s on 16 vCPUs (Intel Xeon).", "HSE06 single point (9 atoms, 24 k-points): 12 s on 16 vCPUs (Intel Xeon).", "HSE06+SOC single point (9 atoms, 24 k-points): 51 s on 16 vCPUs (Intel Xeon).", "Together these used 20 vCPU-minutes."]}}